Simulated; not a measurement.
{"formula": "Zr3AlGe5", "space_group": "Amm2", "property": "electric field gradients and quadrupole couplings", "method": {"name": "r²SCAN", "program": "dft", "known_error": "In our tests on 74 crystals, 83 quadrupole couplings of various elements lay typically 10% from the measured ones, and within 25% four times in five, though small ones can be far off."}, "notes": ["The gradients are for atoms at rest. Vzz is the tensor's principal value of largest size. A coupling is the size of eQVzz/h, for the isotope's tabulated quadrupole moment Q (Stone, IAEA, INDC(NDS)-0833, 2021). A site's number counts its element's sites in the structure's order."], "caution": "Some of these results are doubtful; see the notes after them.", "structure": {"cell": {"a": 3.782, "b": 3.82, "c": 45.26}, "sites": [["Zr", "2a", 0, 0, 0], ["Zr", "2a", 0, 0, 0.3324], ["Zr", "2a", 0, 0, 0.6658], ["Zr", "2b", 0.5, 0, 0.2652], ["Zr", "2b", 0.5, 0, 0.5965], ["Zr", "2b", 0.5, 0, 0.9314], ["Al", "2a", 0, 0, 0.2157], ["Al", "2a", 0, 0, 0.8817], ["Ge", "2a", 0, 0, 0.1137], ["Ge", "2a", 0, 0, 0.4431], ["Ge", "2a", 0, 0, 0.5482], ["Ge", "2a", 0, 0, 0.7783], ["Ge", "2b", 0.5, 0, 0.0482], ["Ge", "2b", 0.5, 0, 0.154], ["Ge", "2b", 0.5, 0, 0.3816], ["Ge", "2b", 0.5, 0, 0.4835], ["Ge", "2b", 0.5, 0, 0.7157], ["Ge", "2b", 0.5, 0, 0.8195]], "relaxed_in": "r²SCAN", "starting_structure": "a guess, made by putting other elements into another crystal's structure, and relaxing or resizing it with learned potentials"}, "values": {"sites": {"Zr1": {"Vzz_1e21_V_per_m2": -0.6, "asymmetry": 0.78, "isotope": "91Zr", "quadrupole_coupling_size_MHz": 2.53, "highest_NQR_line_MHz": 0.695}, "Zr2": {"Vzz_1e21_V_per_m2": -0.86, "asymmetry": 0.97, "isotope": "91Zr", "quadrupole_coupling_size_MHz": 3.64, "highest_NQR_line_MHz": 0.968}, "Zr3": {"Vzz_1e21_V_per_m2": 1.02, "asymmetry": 0.21, "isotope": "91Zr", "quadrupole_coupling_size_MHz": 4.34, "highest_NQR_line_MHz": 1.29}, "Zr4": {"Vzz_1e21_V_per_m2": -2.42, "asymmetry": 0.02, "isotope": "91Zr", "quadrupole_coupling_size_MHz": 10.3, "highest_NQR_line_MHz": 3.09}, "Zr5": {"Vzz_1e21_V_per_m2": -1.03, "asymmetry": 0.8, "isotope": "91Zr", "quadrupole_coupling_size_MHz": 4.39, "highest_NQR_line_MHz": 1.2}, "Zr6": {"Vzz_1e21_V_per_m2": -2.34, "asymmetry": 0.39, "isotope": "91Zr", "quadrupole_coupling_size_MHz": 9.98, "highest_NQR_line_MHz": 2.91}, "Al1": {"Vzz_1e21_V_per_m2": -1.9, "asymmetry": 0.06, "Vzz_axis": "along c", "isotope": "27Al", "quadrupole_coupling_size_MHz": 6.74, "highest_NQR_line_MHz": 2.02}, "Al2": {"Vzz_1e21_V_per_m2": -1.94, "asymmetry": 0.04, "Vzz_axis": "along c", "isotope": "27Al", "quadrupole_coupling_size_MHz": 6.89, "highest_NQR_line_MHz": 2.07}, "Ge1": {"Vzz_1e21_V_per_m2": 11.5, "asymmetry": 0.55, "isotope": "73Ge", "quadrupole_coupling_size_MHz": 54.5, "highest_NQR_line_MHz": 8.85}, "Ge2": {"Vzz_1e21_V_per_m2": 16.1, "asymmetry": 0.47, "isotope": "73Ge", "quadrupole_coupling_size_MHz": 76.1, "highest_NQR_line_MHz": 12.5}, "Ge3": {"Vzz_1e21_V_per_m2": -13.2, "asymmetry": 0.09, "isotope": "73Ge", "quadrupole_coupling_size_MHz": 62.6, "highest_NQR_line_MHz": 10.4}, "Ge4": {"Vzz_1e21_V_per_m2": 14.5, "asymmetry": 0.44, "isotope": "73Ge", "quadrupole_coupling_size_MHz": 68.6, "highest_NQR_line_MHz": 11.3}, "Ge5": {"Vzz_1e21_V_per_m2": -13.0, "asymmetry": 0.04, "isotope": "73Ge", "quadrupole_coupling_size_MHz": 61.7, "highest_NQR_line_MHz": 10.3}, "Ge6": {"Vzz_1e21_V_per_m2": 16.2, "asymmetry": 0.43, "isotope": "73Ge", "quadrupole_coupling_size_MHz": 76.9, "highest_NQR_line_MHz": 12.6}, "Ge7": {"Vzz_1e21_V_per_m2": -2.29, "asymmetry": 0.17, "isotope": "73Ge", "quadrupole_coupling_size_MHz": 10.8, "highest_NQR_line_MHz": 1.8}, "Ge8": {"Vzz_1e21_V_per_m2": 13.8, "asymmetry": 0.58, "isotope": "73Ge", "quadrupole_coupling_size_MHz": 65.3, "highest_NQR_line_MHz": 10.6}, "Ge9": {"Vzz_1e21_V_per_m2": -3.46, "asymmetry": 0.41, "isotope": "73Ge", "quadrupole_coupling_size_MHz": 16.4, "highest_NQR_line_MHz": 2.69}, "Ge10": {"Vzz_1e21_V_per_m2": 16.0, "asymmetry": 0.48, "isotope": "73Ge", "quadrupole_coupling_size_MHz": 76.0, "highest_NQR_line_MHz": 12.4}}}, "ground_state": {"method": "r²SCAN", "program": "dft", "energy_above_hull_meV_per_atom": 0, "magnetic_order": "none"}, "notes_on_the_results": {"notes": ["By Löwdin's projections, Al1's p orbital along the axis of Vzz holds 0.82 electrons, and the two across it 0.63 each on average; Al2's p orbital along the axis of Vzz holds 0.82 electrons, and the two across it 0.63 each on average. These counts move charge from anions to cations, so they compare only between sites with like neighbours, and to about 0.03 electron. In our tests an imbalance of under 0.2 electron followed the gradient poorly.", "At Zr1, Zr2, Zr3, Zr4, Zr5, Zr6, Ge1, Ge2, Ge3, Ge4, Ge5, Ge6, Ge7, Ge8, Ge9 and Ge10, a coarser mesh of k-points may change the gradient by up to a quarter, or by 0.04 × 10²¹ V/m² where it is small.", "Where the asymmetry is near 1, Vzz's sign and axis say little."]}, "run_times": {"this_property": ["r²SCAN single point with electric field gradients, 2 runs (18 atoms): 33 s (308 k-points) and 47 s (576 k-points) on 16 vCPUs (AMD EPYC).", "r²SCAN single point (18 atoms, 308 k-points): 50 s on 16 vCPUs (AMD EPYC).", "Together these used 35 vCPU-minutes."]}}